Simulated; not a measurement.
{"formula": "Li2V2(PO4)3", "space_group": "P2_1/c", "property": "effective masses", "method": {"name": "r²SCAN+U without spin–orbit coupling or phonons, as the bare bands' conductivity masses, averaged over each edge's carriers at 300 K", "program": "The DFT code and BoltzTraP2 26.3.1"}, "notes": ["A carrier's mass is the harmonic mean over directions.", "The distance to the next band is the least at one k-point, among the states within 0.1 eV of the edge.", "A density-of-states mass is that of one band with both spins which would hold as many carriers.", "The moments are held in their order, which a real crystal may have lost at 300 K. Another order, even of nearly the same energy, can halve or double a heavy mass.", "Values are capped at 50 mₑ. A heavier mass is only rough, and the interpolation's noise can make it far too light.", "These masses can depend strongly on the U, and with the same U two codes differed by a quarter in one of our tests. Real carriers in such a crystal may hop as small polarons, which are left out.", "Coordinates of k are in the reciprocal axes of the conventional cell.", "The remaining notes are on the crystal's structure and ground state.", "In our tests on oxides, the gap in r²SCAN with a U missed measured ones by 0.5 eV on average, and was about as often too wide as too narrow.", "r²SCAN+U can choose the wrong magnetic order, or give one to a crystal that really has none."], "caution": "Some of these results are doubtful; see the notes after them.", "values": {"electron_mass_mₑ": 18, "electron_masses_by_direction_mₑ": {"at 4° from a": 8.3, "at 4° from the normal to the ab plane": 38, "along b": "over 50"}, "electron_density_of_states_mass_mₑ": 10, "effective_density_of_conduction_states_at_300_K_per_cm3": 8.4e+20, "conduction_bottom_at": "near k = (0.4, 0.03, −0.41)", "distance_to_the_next_conduction_band_of_its_spin_eV": 0.0, "distance_to_the_conduction_bottom_of_the_other_spin_eV": 0.99, "hole_mass_mₑ": 16, "hole_masses_by_direction_mₑ": {"along b": 7.0, "at 5° from c": 31, "at 5° from the normal to the bc plane": "over 50"}, "hole_density_of_states_mass_mₑ": 11, "effective_density_of_valence_states_at_300_K_per_cm3": 8.9e+20, "valence_top_at": "zone-boundary point k = (0, 0.5, 0)", "distance_to_the_next_valence_band_of_its_spin_eV": 0.0, "distance_to_the_valence_top_of_the_other_spin_eV": 1.59}, "structure": {"cell": {"a": 8.539, "b": 8.655, "c": 14.607, "beta": 125.42}, "sites": [["Li", "4e", 0.0312, 0.2187, 0.319], ["Li", "4e", 0.4048, 0.2263, 0.1875], ["V", "4e", 0.1436, 0.5345, 0.3891], ["V", "4e", 0.3685, 0.534, 0.1145], ["P", "4e", 0.0404, 0.1059, 0.6474], ["P", "4e", 0.2496, 0.6035, 0.6457], ["P", "4e", 0.4622, 0.2483, 1.0005], ["O", "4e", 0.0059, 0.2323, 0.1766], ["O", "4e", 0.0654, 0.5125, 0.2356], ["O", "4e", 0.0815, 0.5998, 0.6567], ["O", "4e", 0.1287, 0.5488, 0.9656], ["O", "4e", 0.1747, 0.5597, 0.5238], ["O", "4e", 0.2272, 0.1088, 0.6552], ["O", "4e", 0.2675, 0.1635, 0.9205], ["O", "4e", 0.3344, 0.735, 0.1737], ["O", "4e", 0.3748, 0.6301, 0.4372], ["O", "4e", 0.401, 0.0176, 0.2229], ["O", "4e", 0.4493, 0.1703, 0.5882], ["O", "4e", 0.4854, 0.1417, 0.4287]], "relaxed_in": "r²SCAN+U (U = 1 eV on V)", "starting_structure": "a calculated one from the Materials Project"}, "ground_state": {"method": "r²SCAN+U", "program": "dft", "energy_above_hull_meV_per_atom": 13, "magnetic_order": "ferromagnetic", "kind_of_order_is_decided_in_this_method": false}, "notes_on_the_results": {"notes": ["The conduction band comes within 0.02 eV of its bottom at a point near k = (0.48, 0.4, 0) too.", "Electrons, whose edge lies at a point near k = (0.4, 0.03, −0.41): 8.29 mₑ at 4° from a, 38.5 at 4° from the normal to the ab plane and 54 along b, with a harmonic mean of 18.2. Their band comes within 0.02 eV of that edge at a point near k = (0.48, 0.4, 0), where the gap counts as direct. Their density-of-states mass, that of one band with both spins which would hold as many carriers as all their valleys do, is 10.4 mₑ. At the edge's own wavevector, the next band of its spin lies 0.02 eV higher. Among the states within 0.1 eV of the edge, that vertical distance falls to zero. The other spin's edge lies about 0.99 eV higher.", "The valence band comes within 0.02 eV of its top at a point near k = (0.48, 0.4, 0) too.", "Holes, whose edge lies at the zone-boundary point k = (0, 0.5, 0): 7.02 mₑ along b, 31.2 at 5° from c and 59 at 5° from the normal to the bc plane, with a harmonic mean of 15.7. Their band comes within 0.02 eV of that edge at a point near k = (0.48, 0.4, 0), where the gap counts as direct. Their density-of-states mass, that of one band with both spins which would hold as many carriers as all their valleys do, is 10.8 mₑ. Two bands of one spin meet at the edge, to within 5 meV. The other spin's edge lies about 1.59 eV lower.", "HSE06 puts a band edge in another valley, so the masses may differ from these.", "The gap of these bands, 0.45 eV, is well under HSE06's, 1.63, but HSE06 can overstate the gaps of such compounds, so either may be the nearer.", "The real crystal may be a metal, without these band edges.", "The remaining notes are on the crystal's structure and ground state.", "The magnetic order is undecided, since the lowest states are too close to rank with confidence."], "on_the_method": {"known_error": "We have no test on magnets or on bands as narrow as its electrons' and holes', whose masses depend strongly on the functional and the U, and whose real carriers often hop as small polarons."}}, "run_times": {"this_property": ["r²SCAN+U single point with band energies, 8 runs (76 atoms, 64 k-points, spin-polarised): from 75 s (bands at 25 k-points) to 6.6 min (bands at 160 k-points) on 16 vCPUs (AMD EPYC), summing to 35 min.", "BoltzTraP2, band interpolation and Boltzmann transport (76 atoms, 16 bands, 256 irreducible k-points): 5 s on 4 vCPUs (Intel Xeon).", "Together these used 9.3 vCPU-hours."]}}